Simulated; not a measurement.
{"formula": "ScTi3Co4", "space_group": "P4/mmm", "property": "magnetic ground state among collinear orders", "method": {"name": "r²SCAN", "program": "dft", "known_error": "On metals of V to Ni other than oxides and halides in our tests, it told rightly whether a magnet has a net moment or is an antiferromagnet in 82 of 96, made strong magnets' net moments 14% too large on average, and gave moments to 13 of 22 that have no magnetic order. Its competing phases and elements may have used any of our builds. Put on one zero, their energies agreed within 0.13 meV per atom in nine of ten, but about one magnetic run in fifty ended in another state."}, "notes": ["The moments are spins alone, and a site's is that within a sphere whose radius is about 0.4 of its atom's shortest bond.", "A label such as Ti1 counts that element's sites, in the structure's order.", "The polarisation is averaged over about 0.1 eV.", "Moments that are too large can reverse the polarisation's sign, as they do in iron.", "r²SCAN puts the magnetic metals Cr, Fe and Co too low in energy beside many of their compounds, so one that has been made can seem unstable, most of all where that element is among its competing phases.", "In our tests r²SCAN made most magnetic metals' net moments too large, a few by over half. A weak moment can be several times too large, and even a large one may not be real."], "caution": "Some of these results are doubtful; see the notes after them.", "values": {"magnetic_order": "ferromagnetic", "kind_of_order_is_decided_in_this_method": true, "net_moment_μB_per_formula_unit": 2.88, "magnetisation_T": 0.3, "site_moments_μB": {"Sc": -0.24, "Ti1": -0.41, "Ti2": -0.38, "Ti3": -0.36, "Co": 1.37}, "spin_polarisation_at_fermi_level_percent": 61, "list_of_orders": [{"order": "parallel spins", "energy_meV_per_magnetic_atom": 0}, {"order": "spins opposed in all of the Co–Co pairs at 2.89 Å, none at 3.03 Å and none at 3.15 Å", "energy_meV_per_magnetic_atom": 48}, {"order": "spins opposed in none of the Co–Co pairs at 2.89 Å, 1/4 at 3.03 Å and none at 3.15 Å", "energy_meV_per_magnetic_atom": 66}, {"order": "spins opposed in none of the Co–Co pairs at 2.89 Å, none at 3.03 Å and all at 3.15 Å", "energy_meV_per_magnetic_atom": 83}]}, "structure": {"cell": {"a": 4.278, "c": 6.058}, "sites": [["Sc", "1a", 0, 0, 0], ["Ti", "1b", 0, 0, 0.5], ["Ti", "1c", 0.5, 0.5, 0], ["Ti", "1d", 0.5, 0.5, 0.5], ["Co", "4i", 0, 0.5, 0.261]], "relaxed_in": "r²SCAN", "starting_structure": "a calculated one from the Alexandria database"}, "ground_state": {"method": "r²SCAN", "program": "dft", "energy_above_hull_meV_per_atom": 18}, "notes_on_the_results": {"notes": ["By their coarse meshes of k-points, the list's energies can be several meV off.", "The opposed moments on Ti are too small to count in the order's name, and over 0.5 μB they would make it ferrimagnetic.", "This is the lowest state found from 15 collinear starts. The list's distances and energies, per Co, are from rougher runs with fewer k-points, on the structure relaxed from parallel spins. With the two compared states relaxed and with the full k-points, the best other state of short period (spins opposed in all of the pairs at 2.89 Å, none at 3.03 Å and all at 3.15 Å) lies 97 meV per Co higher. An order that turns over less often, as with two layers up and two down, or unevenly, as with one spin in four, lies closer to parallel spins, at +40 meV per Co with the full k-points, but isn't counted as the best other state. At least one more order whose period is longer than the shortest in its direction lies closer too, and isn't counted either. The list leaves out further states, from +98 up."]}}